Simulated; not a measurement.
{"stack_from_the_bottom_up": "Al(111) | 7 atomic planes of Ti-terminated TiN(111) | Al(111)", "subject": "The electrical resistance and the adhesion of a thin crystalline layer between two conductors, as at the floor of a via in a chip's wiring.", "series": ["Conductors on both sides of 7 atomic planes of Ti-terminated TiN(111) (what changes is the conductor, and with it the match of the lattices)", "Liners between two crystals of Al(111) (what changes is the liner, which is one sheet, a film of about 1 nm, or a few such films)"], "method": {"structure": "Plane-wave PAW r²SCAN in our DFT code, at 0 K, with a smooth cutoff centred on 510 eV and no spin–orbit coupling. The slab has 68 atoms and 29 Å², with vacuum beyond it and a dipole correction. Its crystals share one plane lattice, at which each bulk was relaxed along the normal. Each lead's outer planes keep that bulk's spacing, and the upper ones move as one block. The rest was relaxed with 28 k-points in the plane and 0.2 eV of Gaussian smearing, without spin.", "search": "The learned potentials PET-MAD-XS and PET-MAD proposed forms, in 360 relaxations and short anneals. Those varied each crystal's translation and twin, and the number of each lead's atoms at its face (by whole formula units), which come from or go to its bulk. 2 of 2 independent searches ended within 0.01 J/m² of PET-MAD's lowest. r²SCAN relaxed 6 forms, and the lowest that kept both leads' crystals whole is given, whose start PET-MAD had put 0.09 J/m² over its own. The faces, their terminations and orientation, and the repeat were chosen, and not searched. The interfaces were kept sharp, so mixing and reaction weren't tried.", "resistance": "Landauer transmission at zero bias between two semi-infinite perfect crystals, from plane-wave PAW DFT in our DFT code, in r²SCAN, PBEsol and LAK (the meta-GGA of Lebeda, Aschebrock and Kümmel), all on one structure. The junction's potential comes from a slab of 108 atoms, with about 15 Å or more of each crystal, k-points that span 38 Å or more, a Gaussian smearing of 0.1 eV and no search for lower electronic states. Each crystal's potential comes from a bulk run of its own. The plane waves fade out smoothly around 510 eV in r²SCAN, 480 eV in PBEsol and 570 eV in LAK. The conductance per area, G, is averaged over the electrons' energies at 300 K, with the atoms at rest, and is summed over 1,152 inequivalent k-points in r²SCAN, which the program refined. With G₁ and G₂ the perfect crystals' ballistic conductances, the specific resistance is 1/G − (1/G₁ + 1/G₂)/2, a formula that takes the arriving electrons' directions to be randomised. 1 fΩ m² is 10⁻¹⁵ Ω m².", "adhesion": "The work of adhesion parts two materials. A bare lead is left with a perfect, pure face, for which any atoms come from or go to its bulk, and a film stays on its other side. The stack has the same layers from both ends, so only its upper side was parted. Each half keeps the stack's plane lattice, and was shaken and relaxed by r²SCAN, with no search for reconstructions. The energies are single points with 64 k-points and 0.15 eV of smearing, extrapolated to none, each with a search for lower electronic states, which tries other magnetic orders in r²SCAN only. PBEsol and RPBE use r²SCAN's structures, scaled evenly to their own mean volume of the two leads."}, "checks_and_errors": {"resistance": "This method missed its lab check. On sharp joins of 27 pairs of elemental metals, the main method differed from the resistances measured in cold, mostly sputtered multilayers by a factor of 1.8 on average, with 16 too high, and several off by over threefold. A magnet counted by a quarter of the sum of its two spins' resistances. Without the 4 pairs that mix most in those samples the mean factor was 1.6. Where two pairs' measurements differ by over 75%, it ordered them rightly 83% of the time. Through a layer of h-BN it was many orders of magnitude under the one measurement, whose transferred sheet may not have been in clean contact. We found no usable measurement for a conducting liner, a residue or a compound's join. As a second code, SIESTA with TBtrans repeated 88 of our smaller junctions in PBEsol, on the same structures and by the same formula. Of those, 53 had a liner or residue, and 81 were drawn at random. It gave no result on 2 more. It hadn't finished 2 more. Our DFT code's whole resistance differed from SIESTA's by a median 1.9%, and by at most 17%.", "adhesion": "Works of adhesion missed our lab check, on 12 similar pairs, nearly all with Cu. Clean cells at 0 K differed from the measurements, most of which were made hot, by 99% of their size on average (10 too high).", "our_tests_of_these_stacks": "In 12 stacks, longer leads with refined k-points moved the resistance by under 4%, but by 9% through graphene. In eight, denser k-points moved the work by under 1%. Relaxing 4 Å more of each lead moved the work by up to 3%, and the resistance by up to 4% in six joins and by 5, 9 and 21% through three crystalline films. In 11 such stacks drawn at random, a search of twice the effort from another seed found a form over 0.01 J/m² lower once, by 0.08 J/m². The match matters more: Mo(001) | TiN(001) | Mo(001) had about three times the resistance and twice the adhesion with Mo[100] along TiN[110], atom for atom, as with their cube axes aligned, at 8:9 cells.", "limits": "The film has no vacancies or grain boundaries, and its atoms are at rest, so it lacks a real film's own resistivity, and its resistance needn't rise with its thickness. A real liner is often amorphous, off its formula or oxidised. A small repeat has no widely spaced misfit dislocations, and fixes the crystals' orientation and strain."}, "layers_in_r²SCAN": {"lower Al": {"crystal": "fcc", "surface_cells": 4, "principal_strains_in_the_plane_percent": [2.0, 2.0], "strain_along_the_normal_percent": -1.5}, "TiN": {"crystal": "rock salt", "surface_cells": 4, "principal_strains_in_the_plane_percent": [-3.7, -3.7], "height_from_its_lowest_atom_to_its_highest_A": 7.39, "mean_and_largest_distance_of_an_atom_from_its_crystal's_site_A": [0.03, 0.07], "least_angle_between_its_closest_rows_of_metal_atoms_and_those_of_the_crystal_below_deg": 0}, "upper Al": {"crystal": "fcc", "surface_cells": 4, "principal_strains_in_the_plane_percent": [2.0, 2.0], "strain_along_the_normal_percent": -1.5, "least_angle_between_its_closest_rows_of_metal_atoms_and_those_of_the_crystal_below_deg": 0, "orientation": "the lower lead's, turned by 180° about the normal"}, "atoms_added_to_the_lower_and_the_upper_lead's_perfect_face": [0, 0]}, "resistance": {"by_method": {"r²SCAN": {"specific_resistance_fOhm_m2": 7.97, "conductance_per_fOhm_m2": 0.1147, "perfect_crystal's_ballistic_conductance_per_fOhm_m2": 1.33, "percent_of_channels_reflected": 91.4, "program's_estimate_of_the_k_sum's_error_in_the_conductance_percent": 0.9}, "PBEsol": {"specific_resistance_fOhm_m2": 8.66, "conductance_per_fOhm_m2": 0.1068, "perfect_crystal's_ballistic_conductance_per_fOhm_m2": 1.42, "percent_of_channels_reflected": 92.5, "change_in_the_resistance_on_every_other_k_point_percent": -5.5}, "LAK": {"specific_resistance_fOhm_m2": 7.28, "conductance_per_fOhm_m2": 0.1244, "perfect_crystal's_ballistic_conductance_per_fOhm_m2": 1.31, "percent_of_channels_reflected": 90.5, "program's_estimate_of_the_k_sum's_error_in_the_conductance_percent": 0.9}}, "range_across_methods_as_percent_of_their_mean": 17.3, "what_it_adds_to_a_via_of_10_by_10_nm_in_r²SCAN_ohm": 79.7}, "adhesion": {"TiN | upper Al": {"work_of_adhesion_J_m2": {"r²SCAN": 4.18, "PBEsol": 4.26, "RPBE": 3.63}, "work_functions_of_the_parted_faces_in_r²SCAN_eV": {"lower half": 4.6, "upper half": 4.18}}}, "with_copper_for_comparison": {"Cu(111) | 7 atomic planes of Ti-terminated TiN(111) | Cu(111)": {"specific_resistance_fOhm_m2": {"r²SCAN": 3.88, "PBEsol": 3.66, "LAK": 4.08}, "work_of_adhesion_J_m2": {"r²SCAN": 3.7, "PBEsol": 3.89, "RPBE": 3.01}}}, "bonds_and_charges_in_r²SCAN": {"lower Al | TiN": {"spacing_of_the_two_first_layers_A": 2.24, "their_ranges_of_heights_A": [0.0, 0.0], "pairs_of_the_two_materials": {"Al-N": {"shortest_A": 3.81}, "Al-Ti": {"shortest_A": 2.79, "within_3.19_A": {"per_nm2": 41.7, "mean_A": 2.79}}}, "atoms_at_the_interface": {"lower Al": {"Al": {"atoms": 4, "mean_bader_charge_e": -0.44}}, "TiN": {"Ti": {"atoms": 4, "mean_bader_charge_e": 1.3}}}}, "TiN | upper Al": {"spacing_of_the_two_first_layers_A": 2.25, "their_ranges_of_heights_A": [0.0, 0.0], "pairs_of_the_two_materials": {"N-Al": {"shortest_A": 3.81}, "Ti-Al": {"shortest_A": 2.8, "within_3.19_A": {"per_nm2": 41.7, "mean_A": 2.8}}}, "atoms_at_the_interface": {"TiN": {"Ti": {"atoms": 4, "mean_bader_charge_e": 1.3}}, "upper Al": {"Al": {"atoms": 4, "mean_bader_charge_e": -0.33}}}}, "the leads' deeper relaxed planes": {"lower Al": {"Al": {"atoms": 8, "mean_bader_charge_e": 0.01}}, "upper Al": {"Al": {"atoms": 8, "mean_bader_charge_e": -0.04}}}, "net_bader_charge_e_per_nm2": {"lower Al": -5.5, "TiN": 10.8, "upper Al": -5.3}}, "notes": ["r²SCAN found moments of up to 0.7 μB in the lower half, counting the slab's far faces.", "PBEsol found moments of up to 0.6 μB in the lower half, counting the slab's far faces.", "RPBE found moments of up to 0.7 μB in the lower half, counting the slab's far faces."], "structure": {"about": "The relaxed slab. Its first 8 atoms and its next 8 are perfect crystal, which the lower and the upper lead continue.", "cell_A": [[5.7613, 0.0, 0.0], [-2.8806, 4.9894, 0.0], [0.0, 0.0, 44.0]], "atoms_A": [["Al", 0.0, 3.326, 8.771], ["Al", 1.44, 0.832, 8.771], ["Al", 2.881, 3.326, 8.771], ["Al", 4.321, 0.832, 8.771], ["Al", -1.44, 4.158, 6.5], ["Al", 0.0, 1.663, 6.5], ["Al", 1.44, 4.158, 6.5], ["Al", 2.881, 1.663, 6.5], ["Al", 1.408, 2.523, 34.462], ["Al", 2.848, 0.028, 34.462], ["Al", 4.289, 2.523, 34.462], ["Al", 5.729, 0.028, 34.462], ["Al", -0.032, 3.354, 36.733], ["Al", 1.408, 0.859, 36.733], ["Al", 2.848, 3.354, 36.733], ["Al", 4.289, 0.859, 36.733], ["Al", 4.267, 0.843, 15.672], ["Al", 2.827, 3.338, 15.672], ["Al", 1.386, 0.843, 15.672], ["Al", -0.054, 3.338, 15.672], ["Al", 2.842, 1.672, 13.373], ["Al", 1.402, 4.167, 13.373], ["Al", -0.038, 1.672, 13.373], ["Al", -1.479, 4.167, 13.373], ["Al", 1.426, 2.501, 11.068], ["Al", 2.867, 0.006, 11.068], ["Al", 4.307, 2.501, 11.068], ["Al", 5.747, 0.006, 11.068], ["Ti", 1.381, 4.17, 17.911], ["Ti", -1.5, 4.17, 17.911], ["Ti", -0.06, 1.675, 17.911], ["Ti", 2.821, 1.675, 17.911], ["N", 1.381, 2.506, 19.099], ["N", 4.262, 2.506, 19.099], ["N", 5.702, 0.011, 19.099], ["N", 2.822, 0.011, 19.099], ["Ti", -0.059, 3.336, 20.326], ["Ti", 2.822, 3.336, 20.326], ["Ti", 4.262, 0.842, 20.326], ["Ti", 1.382, 0.842, 20.326], ["N", -0.059, 1.674, 21.605], ["N", 2.822, 1.674, 21.605], ["N", 1.382, 4.169, 21.605], ["N", -1.499, 4.169, 21.605], ["Ti", 4.262, 2.506, 22.89], ["Ti", 1.382, 2.506, 22.89], ["Ti", 2.822, 0.011, 22.89], ["Ti", 5.703, 0.011, 22.89], ["N", 4.263, 0.842, 24.119], ["N", 1.382, 0.842, 24.119], ["N", -0.058, 3.337, 24.119], ["N", 2.822, 3.337, 24.119], ["Ti", 2.823, 1.673, 25.297], ["Ti", -0.058, 1.673, 25.297], ["Ti", -1.498, 4.168, 25.297], ["Ti", 1.382, 4.168, 25.297], ["Al", 5.703, 0.013, 27.552], ["Al", 4.263, 2.508, 27.552], ["Al", 2.822, 0.013, 27.552], ["Al", 1.382, 2.508, 27.552], ["Al", 4.27, 0.854, 29.884], ["Al", 2.83, 3.348, 29.884], ["Al", 1.39, 0.854, 29.884], ["Al", -0.051, 3.348, 29.884], ["Al", 2.84, 1.689, 32.163], ["Al", 1.399, 4.184, 32.163], ["Al", -0.041, 1.689, 32.163], ["Al", -1.481, 4.184, 32.163]]}, "run_times": ["r²SCAN relaxation of a bulk crystal, in our DFT code, 2 runs (1 to 2 atoms): 4 to 5 s each on 8 vCPUs (AMD EPYC).", "r²SCAN relaxation of the bulk crystals on their common plane lattice, in our DFT code (2 atoms): 25 s on 16 vCPUs (Intel Xeon 6975P-C).", "search for the stack's forms with the learned potentials PET-MAD-XS and PET-MAD, 2 runs (68 atoms): 210 to 308 s each on 16 vCPUs (AMD EPYC).", "r²SCAN relaxation of the stack, in our DFT code, 6 runs (68 atoms): 156 to 275 s each on 16 vCPUs (AMD EPYC, Intel Xeon 6975P-C).", "r²SCAN single point, in our DFT code, 4 runs (20 to 68 atoms): 64 to 1,086 s each on 16 vCPUs (AMD EPYC, Intel Xeon 6975P-C).", "r²SCAN relaxation of one of the parted halves, in our DFT code, 3 runs (20 to 48 atoms): 40 to 94 s each on 16 vCPUs (AMD EPYC, Intel Xeon).", "PBEsol relaxation of a bulk crystal, in our DFT code (1 atoms): 5 s on 8 vCPUs (AMD EPYC).", "PBEsol single point, in our DFT code, 3 runs (20 to 68 atoms): 65 to 379 s each on 16 vCPUs (AMD EPYC, AMD EPYC 9755, Intel Xeon 6975P-C).", "RPBE relaxation of a bulk crystal, in our DFT code (1 atoms): 5 s on 8 vCPUs (AMD EPYC).", "RPBE single point, in our DFT code, 3 runs (20 to 68 atoms): 45 to 280 s each on 16 vCPUs (AMD EPYC).", "r²SCAN transmission in our DFT code, 2 runs (108 atoms): 614 to 1,933 s each on 32 vCPUs (AMD EPYC 9755, Intel Xeon).", "PBEsol transmission in our DFT code (108 atoms): 334 s on 32 vCPUs (Intel Xeon).", "LAK transmission in our DFT code, 2 runs (108 atoms): 609 to 1,129 s each on 32 vCPUs (AMD EPYC, Intel Xeon)."]}